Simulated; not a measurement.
{"formula": "W2Mn4Al3C3", "space_group": "C2/c", "property": "altermagnetism and spin splitting", "method": {"name": "r²SCAN", "program": "dft", "known_error": "Its classing of a given order agreed with a second analysis for all 137 antiferromagnets in our tests, so it is as sure as the calculated order and structure."}, "notes": ["These values belong to the calculated collinear order, which may well not be the real one, and another order would have others.", "The values leave out spin–orbit coupling.", "The remaining notes are on the crystal's structure and ground state.", "r²SCAN can give a metal moments that are too large, or that the real one lacks, and can choose the wrong order."], "caution": "The crystal's structure or ground state is in some doubt; see the notes after the results.", "structure": {"cell": {"a": 8.84, "b": 5.063, "c": 13.59, "beta": 102.55}, "sites": [["W", "8f", 0.0579, 0.0868, 0.9162], ["Mn", "8f", 0.1129, 0.4197, 0.0895], ["Mn", "8f", 0.2187, 0.414, 0.4108], ["Al", "4e", 0, 0.5922, 0.25], ["Al", "8f", 0.1612, 0.0758, 0.2501], ["C", "4c", 0.25, 0.25, 0], ["C", "8f", 0.0857, 0.2577, 0.4998]], "relaxed_in": "r²SCAN", "starting_structure": "a calculated one from the Open Quantum Materials Database"}, "values": {"is_altermagnet": false, "largest_spin_moment_within_a_sphere_μB": 2.68, "best_other_order_less_best_altermagnet_meV_per_magnetic_atom": -18}, "ground_state": {"method": "r²SCAN", "program": "dft", "energy_above_hull_meV_per_atom": 111, "magnetic_order": "antiferromagnetic"}, "notes_on_the_results": {"notes": ["In the calculated order, spins are opposed in all of the Mn2–Mn2 pairs at 2.89 Å and in all of the Mn1–Mn1 pairs at 2.91 Å. An element's sites are numbered as they come in the structure. The real crystal's pattern can be another.", "It isn't an altermagnet, since an inversion takes one spin's atoms to the other's, which makes the two spins' bands the same at every k-point. Of the orders that were searched, the best altermagnet lies 18 meV per Mn higher. That compares the best order of each sort on the structure and k-points of the search's rougher runs, and so leaves out what each gains by relaxing. The two oppose about the same shares of the near pairs of spins, so a list of orders by those shares may show them as one.", "The remaining notes are on the crystal's structure and ground state.", "The crystal's relaxation moved far from the starting structure."]}}